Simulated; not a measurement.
{"formula": "CaRu2Sb3", "space_group": "Cmcm", "property": "Bader charges", "method": {"name": "r²SCAN, with Bader's analysis of the density", "program": "our DFT code", "known_error": "In our tests on over 100 crystals, our DFT code's and VASP's mean charges of an element differed by 0.01 e in the median, and by about 0.3 e at most, in perchlorates, where our DFT code's match a calculation with all the electrons."}, "notes": ["Sites are numbered by element in the order of the structure's list, and are given only where an element's atoms differ by 0.05 e or more.", "A Bader charge is not an oxidation state: in a salt it's usually smaller, and in an alloy it also counts how the atoms share the space.", "Our own script averages the atoms' charges, and gives any maximum of the density on a bond between two like atoms of a non-metal or metalloid to those atoms.", "Electrons between the atoms, as in an electride, count as an atom's unless the density has a maximum there.", "The values leave out spin–orbit coupling."], "structure": {"cell": {"a": 4.438, "b": 13.203, "c": 8.842}, "sites": [["Ca", "4c", 0, 0.1873, 0.25], ["Ru", "4a", 0, 0, 0], ["Ru", "4c", 0, 0.4834, 0.25], ["Sb", "4c", 0, 0.8789, 0.25], ["Sb", "8f", 0, 0.3784, 0.5203]], "relaxed_in": "r²SCAN", "starting_structure": "a calculated one from the Alexandria database"}, "values": {"mean_charges_e": {"Ca": 1.39, "Ru": -0.5, "Sb": -0.13}, "charges_of_unlike_sites_e": {"Sb1": 0.1, "Sb2": -0.24}, "mean_basin_volumes_Å3": {"Ca": 13.9, "Ru": 18.9, "Sb": 26.0}}, "ground_state": {"method": "r²SCAN", "program": "our DFT code", "energy_above_hull_meV_per_atom": 111, "magnetic_order": "none"}, "run_times": {"this_property": ["Our DFT code, r²SCAN single point with Bader charges (12 atoms, 400 k-points): 11 s on 16 vCPUs (AMD EPYC)."]}}